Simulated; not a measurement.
{"formula": "Th2CoSi2", "space_group": "C2/m", "property": "magnetic ground state among collinear orders", "method": {"name": "r²SCAN", "program": "dft", "known_error": "On metals of V to Ni other than oxides and halides in our tests, it told rightly whether a magnet has a net moment or is an antiferromagnet in 82 of 96, made strong magnets' net moments 14% too large on average, and gave moments to 13 of 22 that have no magnetic order. Its competing phases and elements may have used any of our builds. Put on one zero, their energies agreed within 0.13 meV per atom in nine of ten, but about one magnetic run in fifty ended in another state."}, "notes": ["The moments are spins alone, and a site's is that within a sphere whose radius is about 0.4 of its atom's shortest bond.", "The values with spin–orbit coupling rest on a further run, with no atom moved and the spins started along c. All the others leave it out.", "r²SCAN puts the magnetic metals Cr, Fe and Co too low in energy beside many of their compounds, so one that has been made can seem unstable, most of all where that element is among its competing phases.", "Plain r²SCAN's moments in the antiferromagnetic metals that we tested were about right where the measured ones are large, but 1 to 2 μB too high where those are about 2 μB or less. Plain r²SCAN also gives moments, small or large, to many metals that have no magnetic order."], "caution": "Some of these results are doubtful; see the notes after them.", "structure": {"cell": {"a": 10.902, "b": 4.056, "c": 10.751, "beta": 116.84}, "sites": [["Th", "4i", 0.1069, 0, 0.3954], ["Th", "4i", 0.2913, 0, 0.8599], ["Co", "4i", 0.4504, 0, 0.1952], ["Si", "4i", 0.0348, 0, 0.9089], ["Si", "4i", 0.388, 0, 0.3779]], "relaxed_in": "r²SCAN", "starting_structure": "a calculated one from the Alexandria database"}, "values": {"magnetic_order": "antiferromagnetic", "kind_of_order_is_decided_in_this_method": false, "net_moment_μB_per_formula_unit": 0.0, "site_moments_μB": {"Co": [0.78, -0.78]}, "with_spin_orbit": {"sizes_of_spin_moments_μB": {"Co": 0.74}}, "without_it_on_the_same_k_points": {"sizes_of_spin_moments_μB": {"Co": 0.78}}, "list_of_orders": [{"order": "parallel spins", "energy_meV_per_magnetic_atom": 0}, {"order": "the ground state's order (spins opposed in none of the Co–Co pairs at 4.04 Å, none at 4.78 Å, all at 4.94 Å and all at 6.13 Å)", "energy_meV_per_magnetic_atom": 1.2}, {"order": "spins opposed in none of the Co–Co pairs at 4.04 Å, all at 4.78 Å, all at 4.94 Å and none at 6.13 Å (0.6 μB on Co)", "energy_meV_per_magnetic_atom": 8.4}, {"order": "spins opposed in none of the Co–Co pairs at 4.04 Å, none at 4.78 Å, none at 4.94 Å and all at 6.13 Å", "energy_meV_per_magnetic_atom": 9.8}, {"order": "spins opposed in all of the Co–Co pairs at 4.04 Å, all at 4.78 Å, half at 4.94 Å and all at 6.13 Å (0.6 μB on Co)", "energy_meV_per_magnetic_atom": 20}]}, "ground_state": {"method": "r²SCAN", "program": "dft", "energy_above_hull_meV_per_atom": 29}, "notes_on_the_results": {"notes": ["By their coarse meshes of k-points, the list's energies can be several meV off.", "The magnetic order is undecided, since the lowest states are too close to rank with confidence. One of them has a net moment of 0.7 μB per formula unit, and the values are for another. Spins are parallel out to 4.78 Å, and opposed in all of the Co–Co pairs at 4.93 Å and in all at 5.82 Å.", "This is the lowest state found from 13 collinear starts. The list's distances and energies, per Co, are from rougher runs with fewer k-points, on the structure relaxed from parallel spins. With the two compared states relaxed and with the full k-points, this state lies 0.9 meV per Co below parallel spins. The list leaves out further states, from +11.2 up."]}}